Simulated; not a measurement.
{"step": "CH3CHCH2* → CH3CHCH* + H*", "face": "ε-TaN(10-11)", "about": "Part of a network of reactions for the thermal atomic layer deposition of TaN on itself. The slab was cut from the crystal at rev-vdW-DF2's lattice (a = 5.210, c = 2.913 Å), and is 9.2 Å thick, with its lowest 58% of atoms held and N outermost. In rev-vdW-DF2 it had the lowest surface energy of 12 endings with the film's own formula, of 4 low-index faces that aren't polar, each in its smallest cell. In rev-vdW-DF2's tests of this slab with Cl, CO and an adatom, a finer k-mesh than the energies' moved an energy of adsorption by up to 0.02 eV (0.7%), a wider cell (where the site was the same) by 0.006 eV (0.3%), and more held layers by 0.03 eV (1.1%), where the percentages are of those energies' mean size. Vibrations are taken on a rigid slab, so by the reduced mass the stretch of a bond to one of its N, other than H's, can be a quarter or more too low. The film is taken to be this form of the crystal, though it may grow in another, or be amorphous.", "method": "Plane-wave PAW DFT in our DFT code. rev-vdW-DF2 made the structures and vibrations, from starts that learned potentials proposed, and r²SCAN+rVV10, optB88-vdW and RPBE are single points on those structures. optB88-vdW is close kin to rev-vdW-DF2, so their agreement shows little, and RPBE has no dispersion, so it binds large fragments too weakly. A star marks what is adsorbed. Each fragment is alone in its cell on a clean face, where a film that grows is crowded and rough. Energies are electronic, with no zero-point energy unless they say so. The slab is Ta48N48, with its lowest 56 atoms held, in a cell of 1.12 nm² by 27.5 Å, with a dipole correction. Its k-mesh is 2×2 shifted for structures and 3×3 shifted for energies, which are extrapolated from a Gaussian smearing of 0.2 eV. Each energy had a search for lower electronic states. rev-vdW-DF2's also tested for a magnet, and the other methods have spin only where it found one. Wavenumbers are with the slab held still, so by the reduced mass the stretch of a bond to one of its atoms is too low, by up to about half where that atom is much the lighter. Reactants and products are each at their lowest found, and apart, from runs that aren't among those timed here. Free molecules and solids were relaxed in rev-vdW-DF2 too, in cells and meshes of their own, and each method has one cutoff for them and the slab. Atoms count as bonded within 1.22 times the sum of their covalent radii plus 0.1 Å, and hollows of different stacking aren't told apart.", "search": "The learned potential PET-MAD began 18 scans and 40 guesses with the bonds half made, and refined the lowest, which it also tried at 24 other places. Another learned potential climbed from 32 copies of the lowest tops. DFT tried 3 of the lowest paths, and a lower one may exist. Moves between sites and conformers are taken to be faster than the step. One calculator jumped between all these structures, which is the likely cause of any warning on its trajectory's energy.", "known_errors": ["Against 15 barriers of small molecules on Ru, Rh, Ir and NiAl, derived from measurements (three are those of functionals that match molecular beams, one of them RPBE), the mean absolute error was 0.41 eV (46% of the mean size) in rev-vdW-DF2, 0.50 (55%) in r²SCAN+rVV10, 0.35 (39%) in optB88-vdW and 0.16 (18%) in RPBE. On average rev-vdW-DF2 put the 7 from the gas 0.56 eV (77%) too low, the 5 splittings on the surface 0.29 eV (31%) too low and the 3 recombinations 0.28 eV (22%) too high. In rev-vdW-DF2, 29 differences between them of over 0.2 eV (0.87 on average) were 58% off, and 86% had the right sign. So rev-vdW-DF2 missed our pass mark (0.2 eV and 25%, with differences under 50% off and 85% right in sign). RPBE met it. Trends between faces are barely tested. No measured case had a halogen, a precursor or a large ligand, or was on Mo or a silicide.", "A random 162 steps were searched again on PET-MAD alone, about three times as hard and from another seed. In rev-vdW-DF2 its top was over 0.1 eV lower (about 14% of a typical barrier) in 24, and that much higher in 11. Only 10 of the lower ones were converged saddles that lead to the products, and those were at most 0.5 eV lower.", "As a test of the program alone, VASP made r²SCAN+rVV10 single points on the same structures for 1099 steps of smaller fragments without spin. Its barriers differed from our DFT code's by a mean 0.004 eV (0.6% of their mean size), and by at most 0.03."], "outcome": "The top is a saddle that was converged on DFT's forces, with a negative curvature along its mode. DFT relaxations from its two sides gave the structures before and after it. Those could stop at 0.05 eV/Å, so either may be a shelf and no true minimum.", "top_above_the_reactants_eV": {"rev-vdW-DF2": 0.78, "r²SCAN+rVV10": 0.86, "optB88-vdW": 0.73, "RPBE": 0.52, "range": "0.34 eV, 47% of their mean size (0.13 eV without RPBE)"}, "top_above_the_free_molecule_eV": {"rev-vdW-DF2": -1.31, "r²SCAN+rVV10": -1.52, "optB88-vdW": -1.31, "RPBE": -0.43, "range": "1.09 eV, 95% of their mean size (0.21 eV without RPBE)", "signs": "agree"}, "reaction_energy_eV": {"rev-vdW-DF2": -0.53, "r²SCAN+rVV10": -0.62, "optB88-vdW": -0.5, "RPBE": -0.37, "range": "0.25 eV, 50% of their mean size (0.12 eV without RPBE)", "signs": "agree"}, "rates": {"about": "By transition-state theory, at kT/h over the highest in free energy of the top and the two sides, with no tunnelling, diffusion or count of equivalent paths. Where two fragments meet, a constant is per site, and is to be multiplied by both coverages. The adsorbate's atoms vibrate harmonically on a rigid slab, with imaginary modes and those under 50 cm⁻¹ raised to that, which understates the entropy of what is loosely bound.", "°C": [200, 300, 400], "forward": {"rev-vdW-DF2_zero_point_change_to_the_top_eV": -0.12, "rev-vdW-DF2_prefactor_over_the_top_at_300_°C_per_s": "2.3e+13", "log10_rate_constant_per_s": {"rev-vdW-DF2": [6.2, 7.5, 8.5], "r²SCAN+rVV10": [5.3, 6.8, 7.8], "optB88-vdW": [6.7, 7.9, 8.8], "RPBE": [9.0, 9.8, 10.4], "range": [3.7, 3.0, 2.6], "range_without_RPBE": [1.4, 1.1, 1.0]}}, "backward": {"rev-vdW-DF2_zero_point_change_to_the_top_eV": 0.0, "rev-vdW-DF2_prefactor_over_the_top_at_300_°C_per_s": "4.8e+13", "log10_rate_constant_per_s": {"rev-vdW-DF2": [-0.4, 2.2, 3.9], "r²SCAN+rVV10": [-2.2, 0.6, 2.6], "optB88-vdW": [0.4, 2.8, 4.5], "RPBE": [4.1, 5.9, 7.1], "range": [6.3, 5.3, 4.5], "range_without_RPBE": [2.6, 2.2, 1.9]}}, "from_the_gas": {"about": "Of an ideal gas that is trapped at every collision, and then either leaves or takes this step, on 15 sites a nm².", "collisions_per_site_and_s_at_10_Pa": [12000.0, 11000.0, 10000.0], "log10_chance_per_collision": {"rev-vdW-DF2": [0.0, 0.0, 0.0], "r²SCAN+rVV10": [0.0, 0.0, 0.0], "optB88-vdW": [0.0, 0.0, 0.0], "RPBE": [-0.1, -0.4, -0.9], "range": [0.1, 0.4, 0.9], "range_without_RPBE": [0.0, 0.0, 0.0]}}}, "in_rev-vdW-DF2": {"apart": {"CH3CHCH2*": "C to 2 Ta (×2); C to 1 Ta; H to 1 Ta", "CH3CHCH*": "C to 3 Ta; C to 2 Ta; C to 1 Ta; H to 1 Ta", "H*": "H to 2 Ta"}, "along_the_path": {"before": {"eV_against_the_top_on_the_structures_mesh": -0.31, "parting_C1–H2_Å": 1.1, "bonded": "C to 2 Ta; C to 1 Ta"}, "top": {"eV_against_the_top_on_the_structures_mesh": 0.0, "parting_C1–H2_Å": 1.36, "bonded": "C to 2 Ta; H to 2 Ta; C to 1 Ta"}, "after": {"eV_against_the_top_on_the_structures_mesh": -0.55, "parting_C1–H2_Å": 2.34, "bonded": "C to 2 Ta; H to 2 Ta; C to 1 Ta"}}, "at_the_top": {"bonds_to_the_slab_Å": {"C1–Ta(s)": [2.36, 2.38], "H2–Ta(s)": [1.95, 2.22], "C4–Ta(s)": [2.3]}, "own_bonds_Å": {"C1–H2": 1.36, "C1–H3": 1.11, "C1–C4": 1.45, "C4–H5": 1.1, "C4–C6": 1.51, "C6–H7": 1.1, "C6–H8": 1.1, "C6–H9": 1.1}, "bader_charge_e": -0.87, "bader_charges_e": {"C1": -0.5, "H2": -0.23, "H3": 0.04, "C4": -0.24, "H5": 0.04, "C6": 0.03, "H7": -0.0, "H8": -0.01, "H9": -0.01}, "work_function_eV": {"clean": 4.28, "with_it": 4.19}, "d_band_centre_of_the_bonded_atoms_when_clean_eV": 0.94, "largest_move_of_a_slab_atom_Å": 0.17, "wavenumbers_cm-1": "483i 92 125 168 197 229 387 475 512 780 893 917 979 1003 1106 1114 1222 1309 1355 1430 1437 1518 2905 2906 2965 2997 3016", "structure_Å": "C1 0.00 0.00 1.04; H2 1.25 -0.03 0.50; H3 0.32 -0.81 1.72; C4 -0.14 1.33 1.61; H5 -1.14 1.76 1.52; C6 0.61 1.69 2.88; H7 0.58 2.77 3.07; H8 1.67 1.40 2.82; H9 0.18 1.18 3.76; Ta(s) -1.27 -0.91 -0.75; Ta(s) 0.83 1.63 -0.45; Ta(s) 2.20 -0.97 -1.27"}}, "notes": ["No barrier was sought between the gas and its adsorbed state."], "run_times": ["a search for a fragment's poses with the learned potential PET-MAD (105 atoms): 557 s on 16 vCPUs (AMD EPYC).", "a search for a step's saddles with the learned potential PET-MAD (105 atoms): 525 s on 16 vCPUs (AMD EPYC).", "rev-vdW-DF2 search for a saddle and its ends in our DFT code, with the learned potential PET-MAD choosing the steps (105 atoms): 2,457 s on 16 vCPUs (Intel Xeon).", "rev-vdW-DF2 relaxation of a slab in our DFT code (96 atoms): 72 s on 16 vCPUs (AMD EPYC).", "rev-vdW-DF2 single point on a slab in our DFT code, with a search for lower electronic states, 3 runs (96 to 105 atoms): 88 to 1,182 s each on 16 vCPUs (AMD EPYC, Intel Xeon).", "r²SCAN+rVV10 single point on a slab in our DFT code, with a search for lower electronic states, 2 runs (96 to 105 atoms): 280 to 915 s each on 16 vCPUs (AMD EPYC, Intel Xeon).", "optB88-vdW single point on a slab in our DFT code, with a search for lower electronic states, 2 runs (96 to 105 atoms): 127 to 130 s each on 16 vCPUs (AMD EPYC, Intel Xeon).", "RPBE single point on a slab in our DFT code, with a search for lower electronic states, 2 runs (96 to 105 atoms): 103 to 178 s each on 16 vCPUs (Intel Xeon).", "searches for saddles and their ends with a learned potential, and not DFT (105 atoms): 24 s on one shared H100.", "rev-vdW-DF2 force constants of an adsorbate by finite differences in our DFT code, 2 runs (105 atoms): 733 to 1,473 s each on 16 vCPUs (AMD EPYC, Intel Xeon)."]}